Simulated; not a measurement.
{"material": "ZrO2 with Ga on 6.25% of the cation sites and compensating vacancies on 1.56% of the O sites, as a (111) film at +3% biaxial strain", "series": ["Fluorite oxides with 2 Ga on cation sites and 1 anion vacancy, in a cell of 32 formula units, as a (111) film at +3% strain: the host changes", "ZrO2 with 2 X on cation sites and 1 anion vacancy, in a cell of 32 formula units, as a (111) film at +3% strain: the element X changes", "ZrO2 with 2 Ga on cation sites and 1 anion vacancy, in a cell of 32 formula units, as a (111) film: the strain changes"], "method": "Plane-wave PAW DFT in our DFT code, with static nuclei, in a neutral periodic cell of 32 formula units, Zr30Ga2O63. Structures were searched with the learned potential PET-MAD, which also proposed the steps, and relaxed on r²SCAN+rVV10's forces at the k-point (¼, ¼, ¼). Values in r²SCAN, PBEsol and LDA are each relaxed again in that functional, on its own lattice, and HSE06's are single points on the r²SCAN+rVV10 structures. Energies, gaps and charges are taken on four k-points that include Γ, after a search for lower electronic states, which also tries spin in the main method, and in the others if the gap is narrow. A gap is between the last filled and the first empty level there, a defect's included. The smooth cutoff is centred at 570 eV, or 510 eV in HSE06. The film is a bulk cell with no surfaces, whose plane is held at this strain from the same composition's stress-free polar phase (positive is tensile). It can stretch and shear out of that plane. The polar phase's long axis is a, its polar and spacer layers alternate along b, and its polar axis is c. Space groups are those of the pure oxides. Each phase was tested for a plateau by relaxing its atoms further, towards 0.001 eV/Å, and then its cell if they moved, and any fall of over 0.5 meV per formula unit was kept. The cations are in one fixed quasi-random arrangement. Coordinations are Hoppe's effective ones, with their weighted bond lengths. PET-MAD tried each compensating vacancy or guest anion on each site in turn, separately in each stress-free phase. The search for the tetragonal phase leans against forms in which Hf and Zr lose their eighth bond, and of two searches for a sevenfold phase, one that keeps it whole is preferred to one that half collapses. Each rival phase is clamped to the same plane, in the lowest of the orientations that fit it best. The polar phase has the film's named orientation, and is listed again in its own lowest one, which is the fair match for its rivals. Lattices are in the first one's axes. The orientations that are tried follow the pure phase's shape and symmetry, so with dopants or vacancies an untried one can lie lower. The other methods keep the main one's orientations, which needn't be their lowest, as the functionals differ in how far they favour a denser one. A phase that wasn't found may last in an orientation that fits less well. Two cells' levels are lined up by the mean electrostatic potential at their O atoms. There is no vibrational, surface or interface energy.", "known_errors": ["The checks against measurements give mean differences, for r²SCAN+rVV10 unless another method is named. Our marks were set beforehand. A value's is in brackets, and changes between compositions or stresses have to be within 50% of their size, with 80% going the right way.", "The polar phase's lattice constants, against measured ones of HfO2 with Ce, Y or Zr and of ZrO2: 0.6% off on 16 values (mark 1%). This met our marks.", "The HSE06 gap, against a film of Hf0.5Zr0.5O2: 6% too high on 1 value (mark 10%). This met our marks.", "The tetragonal phase's energy over the monoclinic's at 0 K, against the heats of that change in hot HfO2 and ZrO2: 28% too high on 2 values (mark 30%); the change is 98% off. This missed our marks.", "Whether the dopants with which one lab found a high remanent polarisation (Y, La, Sr, Ba, Nd, Sm and Er) favour polar over monoclinic HfO2, at 6.25%, more than those with a low one (Al, Ga, In, Mg, Co and Ni): 42 of 42 pairs go the right way. This met our marks. The order within either group wasn't tested.", "Which way HfO2's phases move with more Y, Sr, Ba, Mg or Ce, against experiment: 5 of 6 go the right way. This met our marks. The wrong one is Mg's.", "Other dopants weren't checked, nor the effects of vacancies or strain.", "VASP's r²SCAN+rVV10 differs by 6% on 23 energies (of 36 meV per formula unit on average).", "In undoped crystals, on 33 energies (of 47 meV per formula unit on average), the differences from the RPA are 6% for r²SCAN+rVV10, 33% for r²SCAN, 13% for PBEsol, 35% for LDA and 50% for HSE06.", "A doped cell's stress-free phases are searched twice, the second time harder. So a lower form may remain.", "Another quasi-random arrangement of the dopants changed 84 energies between phases by 24% on average, and 28 meV per formula unit at most."], "doubts": ["Some of these results are doubtful; see the notes after them."], "energy_over_the_polar_phase_meV_per_formula_unit": {"monoclinic (P2₁/c)": {"r²SCAN+rVV10": -16.6, "HSE06": -18.5, "methods_agree_on_the_sign": "yes among these, but the polar phase isn't kept in r²SCAN, PBEsol and LDA"}, "antipolar orthorhombic (Pbca)": {"r²SCAN+rVV10": 25.5, "HSE06": 38.4, "methods_agree_on_the_sign": "yes among these, but the polar phase isn't kept in r²SCAN, PBEsol and LDA"}, "tetragonal (P4₂/nmc)": {"r²SCAN+rVV10": -6.2, "HSE06": -3.2, "methods_agree_on_the_sign": "yes among these, but the polar phase isn't kept in r²SCAN, PBEsol and LDA"}, "best-oriented polar": {"r²SCAN+rVV10": 0.0, "HSE06": 0.0, "methods_agree_on_the_sign": "too close to tell among these, but the polar phase isn't kept in r²SCAN, PBEsol and LDA"}}, "lowest_of_these": {"r²SCAN+rVV10": "monoclinic", "HSE06": "monoclinic"}, "changes": {"from": "ZrO2 with Ga on 6.25% of the cation sites and compensating vacancies on 1.56% of the O sites, as a (111) film at 0% biaxial strain", "the monoclinic (P2₁/c) phase's energy over that of the polar phase in the film's named orientation, in meV per formula unit": {"r²SCAN+rVV10": -78.9, "HSE06": -88.2, "methods_agree_on_the_sign": "yes among these, but the polar phase isn't kept in r²SCAN, PBEsol and LDA", "note": "In the other case a cell that this rests on has partly collapsed towards another phase or variant."}, "the antipolar orthorhombic (Pbca) phase's energy over that of the polar phase in the film's named orientation, in meV per formula unit": {"r²SCAN+rVV10": 22.0, "HSE06": 27.4, "methods_agree_on_the_sign": "yes among these, but the polar phase isn't kept in r²SCAN, PBEsol and LDA"}, "the tetragonal (P4₂/nmc) phase's energy over that of the polar phase in the film's named orientation, in meV per formula unit": {"r²SCAN+rVV10": -3.1, "HSE06": -6.7, "methods_agree_on_the_sign": "yes among these, but the polar phase isn't kept in r²SCAN, PBEsol and LDA"}, "the best-oriented polar phase's energy over that of the polar phase in the film's named orientation, in meV per formula unit": {"r²SCAN+rVV10": 0.0, "HSE06": 0.0, "methods_agree_on_the_sign": "too close to tell among these, but the polar phase isn't kept in r²SCAN, PBEsol and LDA"}, "the polar phase's gap, in eV": {"r²SCAN+rVV10": -0.04, "HSE06": -0.02, "methods_agree_on_the_sign": "too close to tell among these, but the polar phase isn't kept in r²SCAN, PBEsol and LDA"}, "the polar phase's last filled and first empty levels, in eV": {"HSE06": [-0.03, -0.05]}}, "phases": {"polar orthorhombic (Pca2₁)": {"search": "PET-MAD relaxed 17 starts, of which 7 kept this phase, and r²SCAN+rVV10 refined 1.", "r²SCAN+rVV10": {"a_b_c_A": [5.313, 5.123, 5.107], "angles_deg": [92.3, 92.6, 92.1], "volume_per_cation_site_A3": 34.66, "by_element": {"Ga": {"coordination": 4.9, "bond_A": 1.965, "bader_charge_e": 2.0}, "Zr": {"coordination": 6.4, "bond_A": 2.141, "bader_charge_e": 2.69}, "O": {"coordination": 3.2, "bond_A": 2.132, "bader_charge_e": -1.34}}, "mean_anion_shifts_from_fluorite_A": {"tetragonal_along_a": 0.374, "polar_along_c": 0.181, "antipolar_along_c": 0.229}, "mean_stress_in_the_plane_GPa": 5.0, "rms_shift_from_the_pure_phase_A": 0.25}, "gap_eV": {"r²SCAN+rVV10": 3.99, "HSE06": 5.12}, "lowest_sites_found": [{"what": "anion vacancy", "bonded_sites": ["Ga", "Zr", "Zr"], "nearest_dopant_A": 2.2}]}, "monoclinic (P2₁/c)": {"search": "PET-MAD relaxed 19 starts, of which 19 kept this phase, and r²SCAN+rVV10 refined 2.", "r²SCAN+rVV10": {"a_b_c_A": [5.164, 5.327, 4.998], "angles_deg": [91.1, 95.6, 91.4], "volume_per_cation_site_A3": 34.19, "by_element": {"Ga": {"coordination": 5.1, "bond_A": 1.993, "bader_charge_e": 1.99}, "Zr": {"coordination": 6.6, "bond_A": 2.138, "bader_charge_e": 2.68}, "O": {"coordination": 3.3, "bond_A": 2.127, "bader_charge_e": -1.34}}, "mean_stress_in_the_plane_GPa": 0.4}, "r²SCAN": {"a_b_c_A": [5.188, 5.335, 5.011], "angles_deg": [91.2, 95.6, 91.4]}, "PBEsol": {"a_b_c_A": [5.153, 5.321, 4.983], "angles_deg": [91.1, 95.7, 91.4]}, "LDA": {"a_b_c_A": [5.101, 5.288, 4.945], "angles_deg": [91.1, 95.7, 91.3]}, "gap_eV": {"r²SCAN+rVV10": 4.15, "r²SCAN": 4.22, "PBEsol": 3.66, "LDA": 3.64, "HSE06": 5.29}, "last_filled_and_first_empty_levels'_shifts_from_the_polar_phase_eV": {"HSE06": [-0.13, 0.03]}, "lowest_sites_found": [{"what": "anion vacancy", "bonded_sites": ["Ga", "Zr", "Zr"], "nearest_dopant_A": 2.1}]}, "antipolar orthorhombic (Pbca)": {"search": "PET-MAD relaxed 22 starts, of which 22 kept this phase, and r²SCAN+rVV10 refined 4.", "r²SCAN+rVV10": {"a_b_c_A": [5.294, 5.098, 5.141], "angles_deg": [92.2, 92.4, 92.6], "volume_per_cation_site_A3": 34.59, "by_element": {"Ga": {"coordination": 4.5, "bond_A": 1.954, "bader_charge_e": 1.99}, "Zr": {"coordination": 6.6, "bond_A": 2.159, "bader_charge_e": 2.69}, "O": {"coordination": 3.3, "bond_A": 2.145, "bader_charge_e": -1.34}}, "mean_stress_in_the_plane_GPa": 9.1}, "r²SCAN": {"a_b_c_A": [5.305, 5.113, 5.154], "angles_deg": [92.1, 92.5, 92.6]}, "PBEsol": {"a_b_c_A": [5.282, 5.088, 5.128], "angles_deg": [92.2, 92.4, 92.5]}, "LDA": {"a_b_c_A": [5.241, 5.05, 5.087], "angles_deg": [92.3, 92.3, 92.5]}, "gap_eV": {"r²SCAN+rVV10": 4.1, "r²SCAN": 4.09, "PBEsol": 3.58, "LDA": 3.61, "HSE06": 5.21}, "last_filled_and_first_empty_levels'_shifts_from_the_polar_phase_eV": {"HSE06": [-0.03, 0.06]}, "lowest_sites_found": [{"what": "anion vacancy", "bonded_sites": ["Ga", "Zr", "Zr"], "nearest_dopant_A": 2.2}]}, "tetragonal (P4₂/nmc)": {"search": "PET-MAD relaxed 18 starts, of which 18 kept this phase, and r²SCAN+rVV10 refined 1.", "r²SCAN+rVV10": {"a_b_c_A": [5.264, 5.12, 5.127], "angles_deg": [92.1, 92.9, 92.7], "volume_per_cation_site_A3": 34.44, "by_element": {"Ga": {"coordination": 4.2, "bond_A": 1.907, "bader_charge_e": 1.98}, "Zr": {"coordination": 6.2, "bond_A": 2.139, "bader_charge_e": 2.69}, "O": {"coordination": 3.1, "bond_A": 2.122, "bader_charge_e": -1.34}}, "mean_stress_in_the_plane_GPa": 4.4, "rms_shift_from_the_pure_phase_A": 0.26, "share_of_Hf_and_Zr_with_eight_bonds_of_those_that_vacancies_allow": 0.53}, "r²SCAN": {"a_b_c_A": [5.282, 5.129, 5.142], "angles_deg": [92.1, 92.9, 92.7]}, "PBEsol": {"a_b_c_A": [5.243, 5.109, 5.118], "angles_deg": [92.1, 93.0, 92.8]}, "LDA": {"a_b_c_A": [5.191, 5.074, 5.079], "angles_deg": [92.1, 93.0, 92.8]}, "gap_eV": {"r²SCAN+rVV10": 4.31, "r²SCAN": 4.38, "PBEsol": 3.85, "LDA": 3.82, "HSE06": 5.44}, "last_filled_and_first_empty_levels'_shifts_from_the_polar_phase_eV": {"HSE06": [-0.12, 0.19]}, "lowest_sites_found": [{"what": "anion vacancy", "bonded_sites": ["Ga", "Zr", "Zr", "Zr"], "nearest_dopant_A": 2.5}]}, "best-oriented polar": {"search": "PET-MAD relaxed 22 starts, of which 13 kept this phase, and r²SCAN+rVV10 refined 3.", "r²SCAN+rVV10": {"a_b_c_A": [5.313, 5.123, 5.107], "angles_deg": [92.3, 92.5, 92.1], "volume_per_cation_site_A3": 34.66, "by_element": {"Ga": {"coordination": 4.9, "bond_A": 1.965, "bader_charge_e": 2.0}, "Zr": {"coordination": 6.4, "bond_A": 2.141, "bader_charge_e": 2.69}, "O": {"coordination": 3.2, "bond_A": 2.132, "bader_charge_e": -1.34}}, "mean_stress_in_the_plane_GPa": 5.0}, "gap_eV": {"r²SCAN+rVV10": 3.99, "HSE06": 5.12}, "last_filled_and_first_empty_levels'_shifts_from_the_polar_phase_eV": {"HSE06": [0.0, 0.0]}}, "non-polar orthorhombic (Pbcn)": {"not_found": "It wasn't found without stress, so it wasn't tried as a film."}}, "r²SCAN+rVV10_structure_of_the_polar_phase": {"cell_A": [[10.622, -0.164, -0.251], [-0.216, 10.241, -0.251], [-0.216, -0.164, 10.21]], "fractional_positions": {"Ga": "0.0037 0.0107 0.0084; 0.2284 0.4808 0.2625", "Zr": "0.0106 0.0161 0.5039; 0.9856 0.2387 0.2447; 0.9907 0.2499 0.7680; 0.0291 0.5123 0.0064; 0.0090 0.5097 0.4923; 0.9939 0.7671 0.2649; 0.9844 0.7458 0.7486; 0.2295 0.0049 0.2426; 0.2429 0.0116 0.7351; 0.2573 0.2404 0.0038; 0.2636 0.2444 0.4961; 0.2297 0.5042 0.7412; 0.2881 0.7157 0.0153; 0.2560 0.7326 0.4866; 0.5088 0.0085 0.9934; 0.5119 0.0148 0.5015; 0.4824 0.2437 0.2495; 0.4877 0.2581 0.7619; 0.5303 0.5100 0.9961; 0.5071 0.5098 0.4905; 0.4930 0.7628 0.2701; 0.4815 0.7424 0.7467; 0.7297 0.0069 0.2401; 0.7329 0.9978 0.7529; 0.7588 0.2418 0.9906; 0.7657 0.2391 0.5012; 0.7370 0.4872 0.2577; 0.7338 0.5093 0.7389; 0.7785 0.7432 0.9978; 0.7583 0.7398 0.4906", "O": "0.1346 0.1413 0.1290; 0.1087 0.1364 0.3759; 0.1478 0.1405 0.6254; 0.1046 0.1033 0.8811; 0.0667 0.3966 0.1705; 0.1768 0.4024 0.4228; 0.0638 0.4024 0.6616; 0.1660 0.3806 0.8974; 0.1917 0.5906 0.1203; 0.1049 0.6346 0.3681; 0.1343 0.6398 0.6225; 0.1247 0.6526 0.8807; 0.0775 0.8962 0.1381; 0.1559 0.8869 0.3942; 0.0727 0.9035 0.6701; 0.3840 0.1053 0.1243; 0.3579 0.1020 0.3785; 0.3934 0.1133 0.6297; 0.3536 0.1097 0.8783; 0.3172 0.3429 0.1786; 0.4264 0.3377 0.4230; 0.3201 0.3477 0.6724; 0.4247 0.3428 0.9308; 0.4404 0.6403 0.1118; 0.3558 0.6004 0.3612; 0.3819 0.6101 0.6162; 0.3711 0.5937 0.8714; 0.3223 0.8454 0.1749; 0.4131 0.8460 0.4289; 0.3134 0.8452 0.6625; 0.4029 0.8513 0.9073; 0.6358 0.1396 0.1201; 0.6093 0.1356 0.3718; 0.6481 0.1305 0.6217; 0.6022 0.1324 0.8698; 0.5684 0.3981 0.1681; 0.6728 0.3990 0.4251; 0.5640 0.4067 0.6633; 0.6692 0.3920 0.8991; 0.6877 0.6070 0.1080; 0.6093 0.6306 0.3642; 0.6339 0.6406 0.6163; 0.6169 0.6440 0.8683; 0.5682 0.9002 0.1554; 0.6555 0.8877 0.4001; 0.5642 0.8994 0.6655; 0.6743 0.9013 0.9198; 0.8861 0.1019 0.1125; 0.8585 0.1054 0.3723; 0.8990 0.1190 0.6225; 0.8496 0.1254 0.8625; 0.8200 0.3381 0.1670; 0.9190 0.3476 0.4112; 0.8205 0.3476 0.6726; 0.9248 0.3514 0.9282; 0.9352 0.6400 0.1139; 0.8605 0.6143 0.3669; 0.8830 0.6098 0.6166; 0.8677 0.6121 0.8685; 0.8220 0.8482 0.1759; 0.9143 0.8532 0.4276; 0.8176 0.8440 0.6667; 0.9328 0.8620 0.9116"}}, "notes_on_the_results": {"doubts": ["The cell that is listed as the polar phase is strongly distorted, and lies 27% of the way to the monoclinic phase. The other energies count from it.", "In r²SCAN, the polar phase distorted past our own limits for counting it as that phase, or changed its variant. It ended 0.26 Å rms from the pure polar phase, with 3 atoms over 0.7 Å from its sites, and 30% of the way to the monoclinic phase.", "In PBEsol, the polar phase distorted past our own limits for counting it as that phase, or changed its variant. It ended 0.26 Å rms from the pure polar phase, with 4 atoms over 0.7 Å from its sites, and 29% of the way to the monoclinic phase.", "In LDA, the polar phase distorted past our own limits for counting it as that phase, or changed its variant. It ended 0.26 Å rms from the pure polar phase, with 4 atoms over 0.7 Å from its sites, and 27% of the way to the monoclinic phase.", "The cell that is listed as tetragonal is so only on average. It has distorted with the cell's own period, and only 53% of the Hf and Zr that could have eight bonds keep them. An undistorted tetragonal phase would lie higher.", "The cell that is listed as the best-oriented polar phase is strongly distorted, and lies 27% of the way to the monoclinic phase.", "In r²SCAN, the best-oriented polar phase distorted past our own limits for counting it as that phase. It ended 0.26 Å rms from the pure polar phase, with 3 atoms over 0.7 Å from its sites, and 30% of the way to the monoclinic phase.", "In PBEsol, the best-oriented polar phase distorted past our own limits for counting it as that phase. It ended 0.26 Å rms from the pure polar phase, with 4 atoms over 0.7 Å from its sites, and 29% of the way to the monoclinic phase.", "In LDA, the best-oriented polar phase distorted past our own limits for counting it as that phase. It ended 0.26 Å rms from the pure polar phase, with 4 atoms over 0.7 Å from its sites, and 27% of the way to the monoclinic phase."]}, "run_times": ["one phase's search with PET-MAD, and its r²SCAN+rVV10 relaxations in our DFT code, 5 runs (95 atoms): 489 to 1,131 s each on 4 vCPUs (AMD EPYC).", "one phase's search with PET-MAD, and its r²SCAN+rVV10 relaxations in our DFT code, 5 runs (95 atoms): 830 to 1,682 s each on 8 vCPUs (AMD EPYC).", "tighter r²SCAN+rVV10 relaxations of the phases in our DFT code, 6 runs (95 atoms): 49 to 68 s each on 8 vCPUs (AMD EPYC, AMD EPYC 9755).", "one phase's r²SCAN+rVV10 relaxations in our DFT code as a clamped film, with starts and steps from PET-MAD, 5 runs (95 atoms): 233 to 1,368 s each on 8 vCPUs (AMD EPYC 9755, Intel Xeon, Intel Xeon 6975P-C).", "r²SCAN+rVV10 single points in our DFT code, with a search for lower electronic states and Bader charges (95 atoms): 1,517 s on 8 vCPUs (Intel Xeon Platinum 8488C).", "the phases, bands and saddle relaxed again in r²SCAN, in our DFT code, with steps from PET-MAD (95 atoms): 286 s on 8 vCPUs (AMD EPYC 9755).", "tighter r²SCAN relaxations of the phases in our DFT code (95 atoms): 180 s on 8 vCPUs (AMD EPYC 9755).", "r²SCAN single points in our DFT code, with a search for lower electronic states (95 atoms): 270 s on 8 vCPUs (AMD EPYC 9755).", "the phases, bands and saddle relaxed again in PBEsol, in our DFT code, with steps from PET-MAD (95 atoms): 362 s on 8 vCPUs (Intel Xeon Platinum 8488C).", "tighter PBEsol relaxations of the phases in our DFT code (95 atoms): 126 s on 8 vCPUs (AMD EPYC 9755).", "PBEsol single points in our DFT code, with a search for lower electronic states (95 atoms): 73 s on 8 vCPUs (AMD EPYC 9755).", "the phases, bands and saddle relaxed again in LDA, in our DFT code, with steps from PET-MAD (95 atoms): 270 s on 8 vCPUs (AMD EPYC 9755).", "tighter LDA relaxations of the phases in our DFT code (95 atoms): 121 s on 8 vCPUs (AMD EPYC 9755).", "LDA single points in our DFT code, with a search for lower electronic states (95 atoms): 50 s on 8 vCPUs (AMD EPYC 9755).", "HSE06 single points in our DFT code, with a search for lower electronic states (95 atoms): 42 s on one H100."]}